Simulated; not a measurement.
{"series": "Permittivity and gap: a (110) superlattice of rutile TiO₂ and another oxide, with 1 and 1 planes of cations in turn, stress-free", "what_changes": "that oxide", "about": "These values are gathered from the members' own records, and the series may have further members that aren't given here. A pair of members is compared in the methods that have both. The methods disagree on it if two put it in opposite orders, each by more than any stated margin, and it's otherwise too close to tell if one is within that margin. Signs are counted likewise. A percentage is null where the mean size is within the margin. Agreement between methods doesn't show that they're right.", "quantities": [{"quantity": "1000 over the static permittivity normal to the layers", "methods_and_checks": ["DFT in VASP at 0 K, in small ordered cells, from structures that the learned potential PET-MAD proposed. Each functional has its own relaxations. A ferroelectric cell's permittivity is that of one frozen domain. So a dopant or strain that makes it more polar can lower it here, and yet raise it at room temperature, by bringing the Curie point nearer. No such permittivity has a check against measurements. Of the checks against measurements that bear on such cells, r²SCAN+rVV10 passed 1 and missed 2, as the members' records say. None was of a superlattice. Undoped rutile TiO₂ is much too soft here. Its permittivity in r²SCAN+rVV10 is about 270 along a and 440 along c, against a measured 90 and 167 at room temperature, and 115 and 251 at 4 K (Samara and Peercy). So it probably turns polar too readily with strain or dopants. In PBEsol even the stress-free crystal distorts, by its vibration at (½, ½, ¼), which the real one doesn't."], "members": [{"member": "GeO₂", "note": "By formal charges, its ions' shifts give a polarisation in µC/cm² of 0 in r²SCAN+rVV10, 3.9 in PBEsol and 0 in the LDA. Its own record lists a doubt.", "r²SCAN+rVV10": 36.8, "PBEsol": 32.6}, {"member": "HfO₂", "note": "By formal charges, its ions' shifts give a polarisation in µC/cm² of 18.4 in r²SCAN+rVV10, 19.4 in PBEsol and 18.8 in the LDA. Its own record lists a doubt.", "r²SCAN+rVV10": 23.8, "PBEsol": 21.9}, {"member": "SiO₂", "note": "By formal charges, its ions' shifts give a polarisation in µC/cm² of 6.4 in r²SCAN+rVV10, 8.2 in PBEsol and 7.5 in the LDA. Its own record lists a doubt.", "r²SCAN+rVV10": 40.1, "PBEsol": 38.2}, {"member": "SnO₂", "note": "By formal charges, its ions' shifts give a polarisation in µC/cm² of 17.1 in r²SCAN+rVV10, 18.7 in PBEsol and 17.1 in the LDA. Its own record lists a doubt.", "r²SCAN+rVV10": 43.8, "PBEsol": 40.6}, {"member": "ZrO₂", "note": "By formal charges, its ions' shifts give a polarisation in µC/cm² of 18.5 in r²SCAN+rVV10, 19.1 in PBEsol and 19.6 in the LDA. Its own record lists a doubt.", "r²SCAN+rVV10": 19.2, "PBEsol": 18.5}], "agreement": {"margin": 0.5, "all methods": {"on_each_member's_sign": {"agree": 5, "disagree": 0}, "on_each_pair's_order": {"agree": 10, "disagree": 0}}, "PBEsol against r²SCAN+rVV10": {"on_each_member's_sign": {"agree": 5, "disagree": 0}, "on_each_pair's_order": {"agree": 10, "disagree": 0}, "mean_difference": -2.38, "mean_absolute_difference_as_percent_of_the_mean_size": 7.3, "mean_absolute_difference_in_changes_between_members_as_percent_of_their_mean_size": 12.7}}}, {"quantity": "1000 over the mean static permittivity", "methods_and_checks": ["DFT in VASP at 0 K, in small ordered cells, from structures that the learned potential PET-MAD proposed. Each functional has its own relaxations. A ferroelectric cell's permittivity is that of one frozen domain. So a dopant or strain that makes it more polar can lower it here, and yet raise it at room temperature, by bringing the Curie point nearer. No such permittivity has a check against measurements. Of the checks against measurements that bear on such cells, r²SCAN+rVV10 passed 1 and missed 2, as the members' records say. None was of a superlattice. Undoped rutile TiO₂ is much too soft here. Its permittivity in r²SCAN+rVV10 is about 270 along a and 440 along c, against a measured 90 and 167 at room temperature, and 115 and 251 at 4 K (Samara and Peercy). So it probably turns polar too readily with strain or dopants. In PBEsol even the stress-free crystal distorts, by its vibration at (½, ½, ¼), which the real one doesn't."], "members": [{"member": "GeO₂", "note": "By formal charges, its ions' shifts give a polarisation in µC/cm² of 0 in r²SCAN+rVV10, 3.9 in PBEsol and 0 in the LDA. Its own record lists a doubt.", "r²SCAN+rVV10": 7.6, "PBEsol": 15.1}, {"member": "HfO₂", "note": "By formal charges, its ions' shifts give a polarisation in µC/cm² of 18.4 in r²SCAN+rVV10, 19.4 in PBEsol and 18.8 in the LDA. Its own record lists a doubt.", "r²SCAN+rVV10": 15.6, "PBEsol": 14.5}, {"member": "SiO₂", "note": "By formal charges, its ions' shifts give a polarisation in µC/cm² of 6.4 in r²SCAN+rVV10, 8.2 in PBEsol and 7.5 in the LDA. Its own record lists a doubt.", "r²SCAN+rVV10": 24.7, "PBEsol": 28.0}, {"member": "SnO₂", "note": "By formal charges, its ions' shifts give a polarisation in µC/cm² of 17.1 in r²SCAN+rVV10, 18.7 in PBEsol and 17.1 in the LDA. Its own record lists a doubt.", "r²SCAN+rVV10": 19.7, "PBEsol": 21.3}, {"member": "ZrO₂", "note": "By formal charges, its ions' shifts give a polarisation in µC/cm² of 18.5 in r²SCAN+rVV10, 19.1 in PBEsol and 19.6 in the LDA. Its own record lists a doubt.", "r²SCAN+rVV10": 16.4, "PBEsol": 16.2}], "agreement": {"margin": 0.4, "all methods": {"on_each_member's_sign": {"agree": 5, "disagree": 0}, "on_each_pair's_order": {"agree": 8, "disagree": 2}}, "PBEsol against r²SCAN+rVV10": {"on_each_member's_sign": {"agree": 5, "disagree": 0}, "on_each_pair's_order": {"agree": 9, "disagree": 1}, "mean_difference": 2.22, "mean_absolute_difference_as_percent_of_the_mean_size": 16.3, "mean_absolute_difference_in_changes_between_members_as_percent_of_their_mean_size": 54.0}}}, {"quantity": "the permittivity between fields of ±1 MV/cm normal to the layers", "methods_and_checks": ["DFT in VASP at 0 K, in small ordered cells, from structures that the learned potential PET-MAD proposed. Each functional has its own relaxations. Of the checks against measurements that bear on such cells, r²SCAN+rVV10 passed none and missed 1, as the members' records say. None was of a superlattice."], "members": [{"member": "GeO₂", "note": "Its own record lists a doubt.", "r²SCAN+rVV10": 27.4, "PBEsol": 30.6}, {"member": "HfO₂", "note": "Its own record lists a doubt.", "r²SCAN+rVV10": 41.9, "PBEsol": 45.6}, {"member": "SiO₂", "note": "Its own record lists a doubt.", "r²SCAN+rVV10": 24.9, "PBEsol": 26.2}, {"member": "SnO₂", "note": "Its own record lists a doubt.", "r²SCAN+rVV10": 22.9, "PBEsol": 24.6}, {"member": "ZrO₂", "note": "Its own record lists a doubt.", "r²SCAN+rVV10": 51.7, "PBEsol": 53.7}], "agreement": {"margin": 1.6, "all methods": {"on_each_member's_sign": {"agree": 5, "disagree": 0}, "on_each_pair's_order": {"agree": 9, "disagree": 0, "too_close_to_tell": 1}}, "PBEsol against r²SCAN+rVV10": {"on_each_member's_sign": {"agree": 5, "disagree": 0}, "on_each_pair's_order": {"agree": 9, "disagree": 0, "too_close_to_tell": 1}, "mean_difference": 2.38, "mean_absolute_difference_as_percent_of_the_mean_size": 7.0, "mean_absolute_difference_in_changes_between_members_as_percent_of_their_mean_size": 8.4}}}, {"quantity": "the gap, in eV", "methods_and_checks": ["DFT in VASP at 0 K, in small ordered cells, from structures that the learned potential PET-MAD proposed. Each functional has its own relaxations, but for the hybrids and any G₀W₀, which are on the r²SCAN+rVV10 structures. Of the checks against measurements that bear on such cells, HSE06 passed 1 and missed none, as the members' records say. None was of a superlattice."], "members": [{"member": "GeO₂", "note": "Its own record lists a doubt.", "r²SCAN+rVV10": 1.89, "PBEsol": 1.45, "HSE06": 3.15, "dielectric-dependent hybrid": 3.04}, {"member": "HfO₂", "note": "Its own record lists a doubt.", "r²SCAN+rVV10": 2.75, "PBEsol": 2.38, "HSE06": 4.0, "dielectric-dependent hybrid": 4.04}, {"member": "SiO₂", "note": "Its own record lists a doubt.", "r²SCAN+rVV10": 1.78, "PBEsol": 1.45, "HSE06": 3.03, "dielectric-dependent hybrid": 3.07}, {"member": "SnO₂", "note": "Its own record lists a doubt.", "r²SCAN+rVV10": 2.52, "PBEsol": 1.93, "HSE06": 3.72, "dielectric-dependent hybrid": 3.77}, {"member": "ZrO₂", "note": "Its own record lists a doubt.", "r²SCAN+rVV10": 2.76, "PBEsol": 2.39, "HSE06": 3.97, "dielectric-dependent hybrid": 3.95}], "agreement": {"margin": 0.02, "all methods": {"on_each_member's_sign": {"agree": 5, "disagree": 0}, "on_each_pair's_order": {"agree": 8, "disagree": 1, "too_close_to_tell": 1}}, "PBEsol against r²SCAN+rVV10": {"on_each_member's_sign": {"agree": 5, "disagree": 0}, "on_each_pair's_order": {"agree": 8, "disagree": 0, "too_close_to_tell": 2}, "mean_difference": -0.42, "mean_absolute_difference_as_percent_of_the_mean_size": 17.9, "mean_absolute_difference_in_changes_between_members_as_percent_of_their_mean_size": 20.9}, "HSE06 against r²SCAN+rVV10": {"on_each_member's_sign": {"agree": 5, "disagree": 0}, "on_each_pair's_order": {"agree": 9, "disagree": 0, "too_close_to_tell": 1}, "mean_difference": 1.23, "mean_absolute_difference_as_percent_of_the_mean_size": 52.7, "mean_absolute_difference_in_changes_between_members_as_percent_of_their_mean_size": 5.7}, "dielectric-dependent hybrid against r²SCAN+rVV10": {"on_each_member's_sign": {"agree": 5, "disagree": 0}, "on_each_pair's_order": {"agree": 8, "disagree": 1, "too_close_to_tell": 1}, "mean_difference": 1.23, "mean_absolute_difference_as_percent_of_the_mean_size": 52.7, "mean_absolute_difference_in_changes_between_members_as_percent_of_their_mean_size": 13.5}}}]}